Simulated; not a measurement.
{"formula": "MgPd5Ag2", "space_group": "I4/mmm", "property": "orbital make-up of the electronic states", "method": {"name": "r²SCAN, with Löwdin's projections of the states", "program": "our DFT code", "known_error": "In our tests on 61 crystals, our DFT code and VASP agreed within 0.05 eV on a centre and 1 point on a share nine times in ten, but another choice of orbitals often changes a share by 10 to 60% of itself, and typically moves a centre by 0.1 eV, or by 0.3 for an early metal's d and 0.7 for a metal's p."}, "notes": ["Our DFT code projects the states on free atoms' orbitals, made orthogonal by Löwdin's method, and our own script averages over energy, so counts and shares are approximate.", "A shell's centre is the mean energy of the middle 80% of its filled states, over all its element's atoms, and its marks are the means around their 10% and 90% points. Its count includes its share of the bonds, so a formally empty shell has one too.", "Energies are from the Fermi level, and states are counted down to −12 eV. A shell may have gaps between its marks, so its centre is a mean and needn't be a level. Weight in a distant band can pull a mark far out, and the centre too.", "Densities of states are of both spins, and are converged to about 5%, except beside narrow peaks and in dips. Those at the Fermi level are averaged over about 0.1 eV, so beside a steep edge they take in its tail.", "The rest of the states lies in shells that aren't named, such as most elements' outer s, or in no orbital, as between the atoms. Most metals' empty p shells aren't projected on, so their neighbours' counts and shares take in part of that weight."], "structure": {"cell": {"a": 3.95, "c": 15.99}, "sites": [["Mg", "2a", 0, 0, 0], ["Pd", "2b", 0, 0, 0.5], ["Pd", "8g", 0, 0.5, 0.1216], ["Ag", "4e", 0, 0, 0.2498]], "relaxed_in": "r²SCAN", "starting_structure": "a calculated one from the Alexandria database"}, "values": {"filled_shells": {"Pd 4d": {"electrons_per_atom": 9.5, "centre_eV": -2.3, "lower_mark_eV": -4.2, "upper_mark_eV": -0.7}, "Ag 4d": {"electrons_per_atom": 9.8, "centre_eV": -4.35, "lower_mark_eV": -5.5, "upper_mark_eV": -2.3}}, "states_at_the_fermi_level_per_eV_per_atom": 0.71, "mean_states_per_eV_per_atom_in_ranges_from_the_fermi_level": {"−1.5 to 0 eV": 1.46, "−0.3 to 0 eV": 0.93, "0 to 0.3 eV": 0.44, "0 to 1.5 eV": 0.29}, "shares_at_the_fermi_level_percent": {"Pd 4d": 80, "Ag 4d": 3, "the rest": 17}, "states_at_the_fermi_level_per_eV_per_atom_of_its_element": {"Pd 4d": 0.91, "Ag 4d": 0.077}}, "ground_state": {"method": "r²SCAN", "program": "our DFT code", "energy_above_hull_meV_per_atom": 7, "magnetic_order": "none"}, "notes_on_the_results": {"notes": ["Within 1.5 eV of the Fermi level the density of states, per eV and atom and averaged over about 0.1 eV, is highest (2.33) at −1.10 eV. Within 1.5 eV of the Fermi level it is lowest (0.19) at +0.50 eV."]}, "run_times": {"this_property": ["Our DFT code, r²SCAN single point with density of states (8 atoms, 9×9×9 k-mesh, 17×17×17 k-mesh for the density of states): 19 s on 16 vCPUs (AMD EPYC)."]}}